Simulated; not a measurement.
{"formula": "La2PdO5", "space_group": "I4/m", "property": "Bader charges", "method": {"name": "r²SCAN, with Bader's analysis of the density", "program": "our DFT code", "known_error": "In our tests on over 100 crystals, our DFT code's and VASP's mean charges of an element differed by 0.01 e in the median, and by about 0.3 e at most, in perchlorates, where our DFT code's match a calculation with all the electrons."}, "notes": ["Sites are numbered by element in the order of the structure's list, and are given only where an element's atoms differ by 0.05 e or more.", "A Bader charge is not an oxidation state: in a salt it's usually smaller, and in an alloy it also counts how the atoms share the space.", "Our own script averages the atoms' charges, and gives any maximum of the density on a bond between two like atoms of a non-metal or metalloid to those atoms.", "Electrons between the atoms, as in an electride, count as an atom's unless the density has a maximum there.", "The remaining notes are on the crystal's structure and ground state.", "Without a U, r²SCAN can turn an insulating oxide or halide with moments into a metal.", "r²SCAN can give a metal moments that are too large, or that the real one lacks, and can choose the wrong order."], "caution": "The crystal's structure or ground state is in some doubt; see the notes after the results.", "structure": {"cell": {"a": 9.039, "c": 5.902}, "sites": [["La", "8h", 0.1088, 0.3198, 0], ["Pd", "4e", 0, 0, 0.2531], ["O", "4d", 0, 0.5, 0.25], ["O", "16i", 0.0946, 0.808, 0.2372]], "relaxed_in": "r²SCAN", "starting_structure": "a calculated one from the Open Quantum Materials Database"}, "values": {"mean_charges_e": {"La": 2.19, "Pd": 1.2, "O": -1.11}, "charges_of_unlike_sites_e": {"O1": -1.33, "O2": -1.06}, "mean_basin_volumes_Å3": {"La": 18.2, "Pd": 13.8, "O": 14.1}}, "ground_state": {"method": "r²SCAN", "program": "our DFT code", "energy_above_hull_meV_per_atom": 87, "magnetic_order": "ferromagnetic"}, "notes_on_the_results": {"notes": ["The remaining notes are on the crystal's structure and ground state.", "The Pd ions lie on a symmetry axis and, by a rough count from the net moment, may have their d level partly filled. Uniform strains that split it led to no clearly lower state, but no run started from a Jahn–Teller distortion that alternates from ion to ion. So r²SCAN could have missed a gap that needs such a distortion, or an order of the orbitals or charges."]}, "run_times": {"this_property": ["Our DFT code, r²SCAN single point with Bader charges (16 atoms, 360 k-points, spin-polarised): 38 s on 16 vCPUs (AMD EPYC)."]}}